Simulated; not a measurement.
{"what": "The least recoil energy that knocks F off a surface, as in sputtering and in the ion step of plasma atomic layer etching", "surface": "fluorinated bixbyite In₂O₃(111), with 3.4 bridging F per nm²", "kick": "It's given to the F atom, 25° from the outward normal, towards one azimuth that was drawn at random from those with no atom straight ahead.", "series": "Other records change the material, its ending, the modifier, its coverage, the kicked atoms or the angle.", "method": "Born–Oppenheimer molecular dynamics in plane-wave PAW DFT, with r²SCAN in VASP, a cutoff of 400 eV and no dipole correction. It has Γ alone, Gaussian smearing of 0.08 eV, whose free energy it follows, and the PAW files F, In_d and O.", "search": "The kicked atoms are given one common velocity, and the rest start still, at 0 K. Velocity Verlet moves them on VASP's forces, with no thermostat and a time step that keeps each move under about 0.1 Å. As bonds stretch, the electrons are solved again from spin-polarised starts, and a lower state is taken. A trial near the threshold then goes back to about where that state became the lower. The energy that it still gains is added to the outward motion of the kicked atoms and their ligands. A trial ends once the leading atom has turned back, or has come clear, with whatever it carries, by 2.5 Å more than the covalent radii's sum and at least 4 Å, or by 0.8 Å less once it's over the whole slab and pulled by under 0.2 eV/Å. One that does neither in 1.6 ps or 700 steps, or that nears the slab's next image, counts as not leaving. One that is clear counts as leaving if it has energy to spare. That is its kinetic energy along the normal, less the binding that remains and the numerical drift of the total energy, of which a hot molecule, or one with atoms that weren't kicked, is charged only its rise's share. The binding comes from the slab and the fragment calculated apart, each neutral and as it stands. Kicks are tried until one that takes it off and one that doesn't lie within 6%. That assumes that a stronger kick never does less, which can fail where the atom runs into others or can take them with it. Where that seemed likely, a weaker kick was tried too.", "limits": "This is one site and one direction, and counts only the first flight. What leaves is taken to be neutral, and the electrons stay in their lowest state that was found. Their total spin is free to change, which a real flight may be too quick for, and would then cost more. There are no vibrations, which would spread the threshold, and no spin–orbit coupling, which would lower it for a heavy open-shell atom. It isn't the ion energy at which sputtering begins, since an ion passes on only part of its energy, and that has to be turned outwards.", "check_against_measurements": "Three thresholds in r²SCAN were checked against electron-beam damage. A threshold's largest part is the energy to free an atom, which was checked by 24 elements' cohesive energies, without zero-point or spin–orbit terms. In r²SCAN those are a mean of 0.36 eV (6%) off, and the differences between elements 0.51 eV (25%), of which 94% have the right sign. The three thresholds meet the marks that were set beforehand, and those differences miss theirs, of 20%. Neither check has a surface of this sort, so it's unchecked.", "slab": "In₄₈F₁₂O₆₆, over 178 Å². The slab was cut from the bulk crystal, with 3 trilayers, of which the lowest is held. Some of the top layer's O were each exchanged for two F, at places that were sought with the learned potential PET-MAD and ranked in r²SCAN+rVV10. Its back has the same ending, which is held too. Its lattice is r²SCAN+rVV10's, from our DFT code. Its free atoms were relaxed in r²SCAN in VASP, to a largest force of 0.04 eV/Å.", "threshold_in_r²SCAN": {"eV": 6.36, "between_eV": [6.229, 6.572], "found": "where the spare energy vanishes, by interpolation", "the_F_leaves_just_above_it_as": "F", "ratio_to_the_frozen_removal_energy": 1.22, "note": "After a kick of 6.229 eV, F comes clear, but too slowly along the normal to get away. It then still has 1.0 eV of sideways motion, and wasn't followed further, so it might bounce off, and a kick under this threshold remove it in the end."}, "the_kicked_atoms": {"about": "In r²SCAN, before the kick. Bonds are judged by distance, up to 1.25 times the covalent radii's sum, but none is counted between a compound's cations, and only one for an H on a non-metal. Bader's charges scatter by about 0.1 e between like atoms.", "kicked_mass_Da": 19.0, "depth_of_the_F_under_the_highest_atom_Å": 0.0, "bonds_to_the_rest_Å": {"F–In": [2.21, 2.28]}, "Bader_charges_e": {"the_kicked_F": -0.78, "mean_of_the_atoms_that_hold_it": {"In": 1.98}}, "the_slab's_gap_on_these_k_points_eV": 1.75}, "frozen_removal_energy": {"about": "The energy to take the kicked atoms far away with every atom frozen, theirs and the slab's, as single points on the r²SCAN structure. The slab and the free atoms are each neutral, and each the lowest that a few starting spins led to. The other methods start from r²SCAN's electronic states, and only rVV10 has long-range dispersion. Nothing relaxes, so it's more than a desorption energy.", "eV": {"r²SCAN": 5.19, "r²SCAN+rVV10": 5.24, "PBEsol": 5.03, "RPBE": 4.61, "HSE06": 5.11}, "the_methods": "agree that it costs energy", "spread_eV": 0.63, "spread_%_of_r²SCAN's": 12.1, "moments_in_r²SCAN_μB": {"free F": 1, "the slab that is left": 0.23}, "note": "A level of the slab's is partly filled, by the smearing or at only some k-points, so its moment isn't an isolated vacancy's."}, "trials_in_r²SCAN": [{"kick_eV": 6.229, "outcome": "F comes clear, but would fall back", "after_fs": 77, "steps_calculated": 47, "highest_rise_Å": 3.18, "kinetic_energy_along_the_normal_eV": 0.59, "binding_that_remains_eV": 0.69, "spare_eV": -0.09, "gained_by_changes_of_spin_state_eV": 0.02, "drift_of_the_total_energy_%_of_the_kick": -0.1}, {"kick_eV": 6.572, "outcome": "F leaves", "after_fs": 71, "steps_calculated": 46, "highest_rise_Å": 3.21, "kinetic_energy_along_the_normal_eV": 0.86, "binding_that_remains_eV": 0.71, "spare_eV": 0.15, "gained_by_changes_of_spin_state_eV": 0.02, "drift_of_the_total_energy_%_of_the_kick": 0.0}, {"kick_eV": 7.057, "outcome": "F leaves", "after_fs": 62, "steps_calculated": 44, "highest_rise_Å": 3.17, "kinetic_energy_along_the_normal_eV": 1.26, "binding_that_remains_eV": 0.74, "spare_eV": 0.53, "gained_by_changes_of_spin_state_eV": 0.02, "drift_of_the_total_energy_%_of_the_kick": -0.1}, {"kick_eV": 8.354, "outcome": "F leaves", "after_fs": 55, "steps_calculated": 45, "highest_rise_Å": 3.36, "kinetic_energy_along_the_normal_eV": 2.3, "binding_that_remains_eV": 0.7, "spare_eV": 1.59, "gained_by_changes_of_spin_state_eV": 0.03, "drift_of_the_total_energy_%_of_the_kick": 0.1}], "the_slowest_flight_that_left": {"about": "In r²SCAN, after the kick of 6.572 eV. The rise, the kinetic energy and the pull are along the normal, for the centre of mass of the kicked atoms with any ligands that hung on them, less any that have broken away. Their moment is that within the PAW spheres, which hold only part of it.", "columns": ["fs", "rise_Å", "kinetic_energy_eV", "the_cell's_potential_energy_eV", "pull_back_eV_per_Å", "moment_μB"], "rows": [[7.82, 0.57, 4.71, 0.64, 2.15, 0.0], [15.06, 1.04, 3.58, 1.66, 2.51, 0.0], [24.56, 1.55, 2.37, 2.74, 2.05, 0.0], [35.47, 2.03, 1.57, 3.5, 1.31, 0.24], [49.54, 2.55, 1.11, 3.93, 0.6, 0.4], [64.84, 3.03, 0.9, 4.08, 0.3, 0.48]], "hardest_pull_eV_per_Å": 2.51, "at_a_rise_of_Å": 1.04, "as_F_comes_clear": {"angle_from_the_normal_deg": 49, "kinetic_energy_of_its_sideways_motion_eV": 1.12, "kinetic_energy_of_the_slab_eV": 0.49, "largest_move_of_an_atom_of_the_slab_Å": 0.34}}, "least_energy_of_a_particle_that_could_give_the_kick": {"about": "By the kinematics of one elastic head-on collision, from the r²SCAN threshold. They hold only for one direct hit from behind the atom, as by an electron that has crossed a thin foil, and aren't thresholds for a plasma's ions.", "an_ion_eV": {"He": 11.1, "Ne": 6.37, "Ar": 7.28, "Kr": 10.6, "Xe": 14.4}, "an_electron_keV": 52.4}, "tests_of_the_method": {"The frozen removal energy in r²SCAN on a shifted 2×2 mesh": {"eV": 5.41, "difference_eV": 0.21, "difference_%": 4.1}}, "structure": {"about": "In Å, with atoms counted from 0.", "cell": [[14.324, 0.0, 0.0], [-7.162, 12.405, 0.0], [0.0, 0.0, 22.6]], "symbols": ["F", "F", "F", "F", "F", "F", "O", "O", "O", "O", "O", "O", "O", "O", "O", "In", "In", "In", "In", "In", "In", "In", "In", "In", "In", "In", "In", "In", "In", "In", "In", "O", "O", "O", "O", "O", "O", "O", "O", "O", "O", "O", "O", "O", "O", "O", "O", "O", "O", "O", "O", "O", "O", "O", "O", "In", "In", "In", "In", "In", "In", "In", "In", "In", "In", "In", "In", "In", "In", "In", "In", "O", "O", "O", "O", "O", "O", "O", "O", "O", "O", "O", "O", "O", "O", "O", "O", "O", "O", "O", "O", "O", "O", "O", "O", "In", "In", "In", "In", "In", "In", "In", "In", "In", "In", "In", "In", "In", "In", "In", "In", "O", "O", "O", "O", "O", "O", "O", "O", "O", "F", "F", "F", "F", "F", "F"], "positions": [[5.206, 8.733, 2.0], [12.12, 3.526, 2.0], [4.151, 0.143, 2.001], [1.662, 9.144, 2.285], [-1.592, 9.274, 2.285], [-0.077, 6.39, 2.285], [0.23, 12.391, 2.653], [3.451, 6.006, 2.653], [-3.689, 6.41, 2.653], [7.274, 6.145, 2.839], [8.844, 3.03, 2.839], [5.36, 3.228, 2.839], [8.93, 9.038, 2.889], [10.521, 0.148, 2.889], [2.026, 3.216, 2.889], [3.485, 8.084, 3.189], [-1.586, 11.382, 3.19], [-1.907, 5.341, 3.19], [5.366, 5.315, 3.258], [9.079, 5.097, 3.258], [7.034, 1.99, 3.258], [10.812, 2.217, 3.339], [6.994, 8.256, 3.339], [3.672, 1.93, 3.34], [-0.003, 8.269, 3.432], [1.789, 11.287, 3.535], [1.715, 5.209, 3.535], [-3.512, 8.311, 3.536], [-5.401, 10.977, 3.654], [5.042, 11.591, 3.654], [0.352, 2.24, 3.654], [12.827, 1.309, 3.797], [6.772, 10.455, 3.797], [1.878, 0.639, 3.798], [3.502, 10.012, 4.106], [-3.265, 10.432, 4.107], [-0.246, 4.362, 4.107], [5.2, 7.438, 4.201], [5.278, 0.785, 4.202], [11.001, 4.179, 4.202], [1.661, 7.307, 4.317], [-0.001, 10.191, 4.318], [-1.668, 7.31, 4.318], [7.315, 2.242, 5.343], [5.44, 4.944, 5.343], [8.718, 5.217, 5.343], [10.549, 1.846, 5.556], [3.481, 2.341, 5.555], [7.445, 8.213, 5.557], [1.931, 4.874, 5.725], [-3.91, 8.291, 5.726], [1.971, 11.643, 5.726], [0.288, 2.02, 5.845], [5.263, 11.647, 5.846], [-5.562, 11.14, 5.845], [10.494, 4.055, 6.22], [5.423, 1.284, 6.221], [5.559, 7.062, 6.22], [6.885, 10.179, 6.18], [2.06, 0.874, 6.178], [12.531, 1.349, 6.181], [7.156, 4.134, 6.396], [-0.005, 4.139, 6.332], [3.574, 10.332, 6.331], [-3.58, 10.335, 6.331], [3.82, 4.212, 6.503], [8.756, 1.206, 6.505], [8.897, 6.981, 6.505], [1.785, 6.924, 6.49], [0.271, 10.49, 6.49], [-2.061, 7.394, 6.49], [1.89, 9.024, 6.821], [-0.294, 6.254, 6.819], [-1.603, 9.532, 6.819], [-3.259, 12.371, 6.962], [5.179, 9.038, 6.965], [-1.929, 3.397, 6.964], [3.76, 6.425, 7.159], [10.843, 5.932, 7.16], [6.876, 0.046, 7.16], [5.596, 3.034, 7.418], [8.889, 3.331, 7.416], [6.988, 6.034, 7.418], [1.663, 0.974, 8.331], [7.171, 10.476, 8.333], [12.649, 0.957, 8.335], [3.332, 4.08, 8.514], [9.026, 7.476, 8.515], [9.12, 0.849, 8.516], [0.252, 3.928, 8.559], [-3.889, 10.218, 8.56], [3.631, 10.661, 8.559], [-1.872, 7.63, 8.867], [0.38, 10.211, 8.868], [1.489, 6.97, 8.869], [-0.351, 6.034, 9.022], [2.11, 9.087, 9.025], [-1.764, 9.691, 9.021], [-3.663, 12.354, 9.148], [-1.71, 3.058, 9.149], [5.367, 9.398, 9.15], [0.0, 0.0, 9.198], [10.649, 6.344, 9.374], [7.328, 0.008, 9.374], [3.503, 6.053, 9.375], [7.277, 6.283, 9.511], [5.237, 3.161, 9.512], [8.961, 2.958, 9.51], [1.893, 2.926, 9.5], [8.748, 9.3, 9.498], [10.84, 0.178, 9.499], [-2.017, 5.056, 9.812], [3.792, 8.132, 9.814], [-1.778, 11.624, 9.811], [8.964, 5.052, 9.93], [5.462, 5.238, 9.932], [7.052, 2.115, 9.931], [10.893, 2.252, 10.071], [3.662, 1.842, 10.071], [6.925, 8.309, 10.072], [0.058, 1.88, 10.384], [5.51, 11.503, 10.381], [-5.558, 11.425, 10.381], [-4.126, 8.145, 10.701], [2.173, 4.757, 10.702], [1.957, 11.904, 10.701]], "held_atoms": [0, 1, 2, 3, 4, 5, 6, 7, 8, 9, 10, 11, 12, 13, 14, 15, 16, 17, 18, 19, 20, 21, 22, 23, 24, 25, 26, 27, 28, 29, 30, 31, 32, 33, 34, 35, 36, 37, 38, 39, 40, 41, 42], "kicked_atoms": [123], "direction_of_the_kick": [-0.412, 0.093, 0.906], "moves_of_over_0.2_Å_by_the_end_of_the_trial_at_6.572_eV": {"O 87": [0.18, 0.09, 0.28], "O 92": [-0.04, 0.0, 0.24], "F 123": [-2.4, 0.72, 3.21]}}, "run_times": ["r²SCAN relaxation in VASP (126 atoms): 1,113 s on 32 vCPUs (AMD EPYC).", "single point in VASP (r²SCAN), 8 runs (125 to 126 atoms): 167 to 1,156 s each on 32 vCPUs (AMD EPYC, Intel Xeon).", "single points of a free atom or molecule in VASP, in several spin states (r²SCAN) (1 atoms): 45 s on 16 vCPUs (AMD EPYC).", "a leg of a r²SCAN trajectory in VASP, 16 runs (126 atoms): 1,637 to 17,127 s each on 32 vCPUs (AMD EPYC, Intel Xeon).", "single points in VASP (r²SCAN, r²SCAN+rVV10, PBEsol, RPBE), 2 runs (125 to 126 atoms): 310 to 317 s each on 32 vCPUs (AMD EPYC).", "single points of a free atom or molecule in VASP, in several spin states (r²SCAN, r²SCAN+rVV10, PBEsol, RPBE) (1 atoms): 59 s on 16 vCPUs (AMD EPYC).", "r²SCAN single point in VASP, with Bader's charges by critic2 (126 atoms): 297 s on 32 vCPUs (AMD EPYC).", "single points in VASP (r²SCAN, HSE06), 2 runs (125 to 126 atoms): 1,625 to 1,777 s each on 32 vCPUs (AMD EPYC).", "single points of a free atom or molecule in VASP, in several spin states (r²SCAN, HSE06) (1 atoms): 47 s on 16 vCPUs (AMD EPYC)."]}